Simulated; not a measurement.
{"formula": "Cd2SnO4", "space_group": "Pbam", "property": "relaxed structure and ground state", "method": {"name": "PBE0", "program": "dft", "in_general": "The crystal is relaxed with density functional theory in a plane-wave PAW code, using PBE0, a hybrid functional with a quarter of exact exchange, with spin. DFT starts from a learned potential's guess (PET-MAD or PET-OMat) where that lies near the starting structure, and from the starting structure too where the guess goes far. A few collinear magnetic orders are tried wherever a moment survives, and the relaxation keeps the starting symmetry unless such an order lowers it. All this is at 0 K, for perfectly ordered crystals, without zero-point energy, spin–orbit coupling, a Hubbard U or long-range dispersion forces. Here r²SCAN relaxes each crystal first and searches its magnetic orders. PBE0 then relaxes it again on a coarser k-mesh, and its energy is corrected to the usual mesh by the change that r²SCAN shows between the two. In HSE06, where we tested it, that leaves an error of about 2 meV per atom in an insulator, and up to 20 in a metal. Where both functionals give a crystal no moments and a gap of over 0.15 eV, and r²SCAN shows that the coarser mesh displaces its structure, that is corrected in the same way.", "caveats": ["Here k is in the reciprocal axes of the conventional cell. PBE0 is meant for wide gaps. In our tests, those that it put under 5 eV were 0.5 eV too wide on average, though ZnO's and AgCl's were a little too narrow."]}, "values": {"volume_Å3_per_atom": 12.65, "density_g_per_cm3": 7.64, "formation_energy_eV_per_atom": -1.362, "band_gap_eV": 2.77, "least_direct_gap_eV": 2.8, "magnetic_order": "none"}, "structure": {"cell": {"a": 5.568, "b": 9.963, "c": 3.194}, "sites": [["Cd", "4g", 0.0585, 0.3233, 0], ["Sn", "2b", 0, 0, 0.5], ["O", "4g", 0.2336, 0.0407, 0], ["O", "4h", 0.1369, 0.8094, 0.5]], "relaxed_in": "PBE0", "starting_structure": "a measured one from the Crystallography Open Database", "before_relaxation": {"space_group": "Pbam", "cell": {"a": 5.546, "b": 9.888, "c": 3.193}, "sites": [["Cd", "4g", 0.058, 0.32, 0], ["Sn", "2b", 0, 0, 0.5], ["O", "4g", 0.21, 0.05, 0], ["O", "4h", 0.13, 0.81, 0.5]]}}, "measured": ["Measured at an unlisted temperature: a = 5.546 Å, b = 9.888 Å and c = 3.193 Å (Trömel, Zeitschrift für anorganische und allgemeine Chemie 371, 237, 1969; COD 1522049). The relaxed volume is 1.2% larger. In the measured cell, the relaxed fractional coordinates put every atom within 0.16 Å of its measured place."], "notes_on_the_results": {"notes": ["Relaxed Cd₂SnO₄: space group Pbam, 14 atoms in the primitive cell, 12.65 Å³ per atom, 7.64 g/cm³", "Neighbours: Cd has 7 O (6 at 2.26 to 2.46 and 1 at 2.98 Å). Sn has 6 O (2 at 2.05 and 4 at 2.10 Å) [SnO₆ octahedron, angles 81 to 99°]. O1 has 2 Sn at 2.10 Å and 3 Cd (1 at 2.26, 1 at 2.46 and 1 at 2.98 Å). O2 has 1 Sn at 2.05 Å and 4 Cd (2 at 2.33 and 2 at 2.34 Å). The shortest Cd–Cd distance is 3.14 Å, Sn–Sn 3.19 Å and Cd–Sn 3.42 Å.", "DFT ends in this structure both from the starting structure and from a learned potential's guess. Those two relaxations were in r²SCAN, from whose result PBE0 went on.", "Formation energy: −1.362 eV per atom, from hcp Cd (space group P6_3/mmc), grey Sn (space group Fd-3m) and O₂ molecules.", "Magnetism: no moments.", "r²SCAN had relaxed the crystal to 12.68 Å³ per atom.", "Band gap (PBE0): 2.77 eV, indirect, from the zone-boundary point k = (0, 0, 0.5) to Γ. The least direct gap is 2.80 eV, at Γ. On this structure r²SCAN's gap is 1.16 eV, and its least direct gap is 1.17 eV. Here k is in the reciprocal axes of the conventional cell. PBE0 is meant for wide gaps. In our tests, those that it put under 5 eV were 0.5 eV too wide on average, though ZnO's and AgCl's were a little too narrow."]}, "run_times": {"this_calculation": ["r²SCAN single point (14 atoms, 60 k-points, spin-polarised): 15 s on 16 vCPUs (Intel Xeon).", "r²SCAN single point, 4 runs (14 atoms): from 8 s (60 k-points, spin-polarised) to 37 s (240 k-points) on 4 vCPUs, summing to 65 s.", "r²SCAN relaxation (14 atoms, 60 k-points, 5 steps): 4 s on 16 vCPUs (AMD EPYC).", "r²SCAN relaxation (14 atoms, 36 k-points, 6 steps): 10 s on 4 vCPUs (AMD EPYC 9R14).", "PBE0 relaxation (14 atoms, 30 k-points, 4 steps): 27 s on 16 vCPUs (AMD EPYC).", "r²SCAN single point with band energies (14 atoms, 60 k-points, bands at 90 k-points): 5 s on 16 vCPUs (AMD EPYC).", "r²SCAN single point with band energies, 2 runs (14 atoms, 60 k-points): 8 s (bands at 10 k-points) and 17 s (bands at 18 k-points) on 4 vCPUs.", "PBE0 single point with band energies (14 atoms, 135 k-points, bands at 1 k-point): 35 s on 16 vCPUs (AMD EPYC).", "Together these used 30 vCPU-minutes."]}}